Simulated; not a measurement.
{"formula": "Na2PaTaN4", "space_group": "P2/m", "property": "spin–orbit splittings at the band edges", "method": {"name": "r²SCAN with spin–orbit coupling", "program": "dft", "known_error": "In our tests on 11 semiconductors with no atom heavier than tellurium, r²SCAN's split-off energies were typically 5% under the measured ones (in Carrier and Wei, arXiv:cond-mat/0403409), while its gaps are usually too narrow, and its spin splittings have had only one test against measurement (Sakano et al., arXiv:1205.3005)."}, "notes": ["The bands, and so the gap, were made self-consistent with spin–orbit coupling, with no atom moved.", "The crystal has an inversion, which with time reversal keeps every level twofold, so no band's spins are split.", "Coordinates of k are in the reciprocal axes of the conventional cell.", "The remaining notes are on the crystal's structure and ground state.", "Few compounds of Pa have been made, so a missing competing phase is likelier than usual.", "With spin–orbit coupling a gap in r²SCAN is usually too narrow, so it needn't be nearer the real one than the gap without."], "values": {"r²SCAN_gap_without_the_coupling_eV": 1.02, "r²SCAN_gap_with_the_coupling_eV": 0.88, "valence_top_at": "zone-boundary point k = (0.5, 0.5, 0)", "conduction_bottom_at": "zone-boundary point k = (0.5, 0, −0.5)", "valence_spin_splitting_meV": 0, "valence_spin_splitting_coefficient_α_eV_Å": 0, "conduction_spin_splitting_meV": 0, "conduction_spin_splitting_coefficient_α_eV_Å": 0}, "structure": {"cell": {"a": 5.794, "b": 3.334, "c": 5.962, "beta": 108.57}, "sites": [["Na", "1a", 0, 0, 0], ["Na", "1e", 0.5, 0.5, 0], ["Pa", "1f", 0, 0.5, 0.5], ["Ta", "1g", 0.5, 0, 0.5], ["N", "2m", 0.2533, 0, 0.6914], ["N", "2n", 0.2834, 0.5, 0.3116]], "relaxed_in": "r²SCAN", "starting_structure": "a calculated one from the Alexandria database"}, "ground_state": {"method": "r²SCAN", "program": "dft", "energy_above_hull_meV_per_atom": 53, "magnetic_order": "none"}, "notes_on_the_results": {"notes": ["Without the coupling, neither edge is a threefold level that lies clear of the other bands, so no split-off energy is given.", "The remaining notes are on the crystal's structure and ground state.", "At its size, the gap in r²SCAN is typically 20 to 40% too narrow, by our tests, and can be under half the real one."]}, "run_times": {"this_property": ["r²SCAN+SOC single point with band energies (8 atoms, 80 k-points, with a search for the band edges over many further k-points): 6 s on 16 vCPUs (Intel Xeon)."]}}